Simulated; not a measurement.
{"formula": "Gd2Si2O7", "space_group": "P4_12_12", "property": "altermagnetism and spin splitting", "method": {"name": "r²SCAN", "program": "dft", "known_error": "Its classing of a given order agreed with a second analysis for all 137 antiferromagnets in our tests, and r²SCAN overstated the largest splitting by 40% in the one metal that we set against photoemission (Yang et al., arXiv:2405.12575)."}, "notes": ["These values belong to the calculated collinear order, which may well not be the real one, and another order would have others.", "The remaining notes are on the crystal's structure and ground state.", "The gap in r²SCAN is typically 20 to 30% too narrow, by our tests.", "r²SCAN can choose the wrong magnetic order, or give one to a crystal that really has none."], "caution": "The crystal's structure or ground state is in some doubt; see the notes after the results.", "structure": {"cell": {"a": 6.729, "c": 12.237}, "sites": [["Gd", "8b", 0.1208, 0.3471, 0.1169], ["Si", "8b", 0.0966, 0.1561, 0.6252], ["O", "4a", 0.8152, 0.8152, 0], ["O", "8b", 0.0211, 0.0661, 0.8784], ["O", "8b", 0.0497, 0.6653, 0.1731], ["O", "8b", 0.1385, 0.2957, 0.3007]], "relaxed_in": "r²SCAN", "starting_structure": "a calculated one from the Open Quantum Materials Database"}, "values": {"is_altermagnet": true, "largest_spin_moment_within_a_sphere_μB": 6.84, "wave_type": "d", "mean_splitting_in_the_top_1_eV_of_filled_states_eV": 0.012, "mean_splitting_in_the_bottom_1_eV_of_empty_states_eV": 0.003, "largest_splitting_in_those_filled_states_eV": 0.088, "is_clearly_below_other_sorts_of_order": false, "best_other_order_less_best_altermagnet_meV_per_magnetic_atom": 0.4}, "ground_state": {"method": "r²SCAN", "program": "dft", "energy_above_hull_meV_per_atom": 12, "magnetic_order": "antiferromagnetic", "kind_of_order_is_decided_in_this_method": false}, "notes_on_the_results": {"notes": ["In the calculated order, spins are opposed in 2/3 of the Gd–Gd pairs at 3.58 Å and in all at 3.79 Å. The real crystal's pattern can be another.", "It is an altermagnet, of d-wave type. No translation or inversion takes one spin's atoms to the other's, but a fourfold screw rotation does. So the two spins' bands are split, with a sign that changes across two surfaces through Γ. Of the orders that were searched, the best that isn't an altermagnet lies within 0.5 meV per Gd of it, which is too close to rank. An order that alternates from cell to cell is no altermagnet. For each of the 5 distinct ways to double the cell, the one that is most like this order was also run, with no atom moved from this order's own relaxed structure. The lowest of those, which alternates across the (001) planes, lies within 0.5 meV per Gd of it, which is too close to rank. The energy that is given for the best other order counts the lowest of the doubled cells too.", "The splittings leave out spin–orbit coupling, and are between each band and the same band of the other spin at its k-point. A mean splitting is over a mesh of 251 k-points that is skewed to keep off the planes where symmetry allows no splitting. The largest splitting found in the top 1 eV of the filled states is 0.088 eV, between −1.07 and −0.98 eV from the valence top, at a point near k = (0.3, 0.28, 0.32). Bands are paired in order of energy, which understates a splitting where they cross. Here k is in the reciprocal axes of the conventional cell.", "The remaining notes are on the crystal's structure and ground state.", "The crystal lies 12 meV per atom above another structure of this formula, a measured one (COD 8103805) in space group P-1.", "The magnetic order is undecided, since the lowest states are too close to rank with confidence."]}, "run_times": {"this_property": ["r²SCAN single point with band energies (44 atoms, 64 k-points, bands at 125 k-points, spin-polarised): 2.7 min on 16 vCPUs (AMD EPYC).", "r²SCAN single point, 5 runs (88 atoms, 32 k-points, spin-polarised): 80 s to 1.9 min each on 16 vCPUs (AMD EPYC), summing to 7.7 min.", "Together these used 2.8 vCPU-hours."]}}